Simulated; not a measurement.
{"formula": "CrMn2Si6", "space_group": "C222", "property": "magnetic ground state among collinear orders", "method": {"name": "r²SCAN", "program": "dft", "known_error": "On insulators without a U in our tests, it told rightly whether a magnet has a net moment or is an antiferromagnet in 124 of 135, missed measured ordered moments by 0.4 μB on average, and gave an order to 9 of 22 that really have none. Its competing phases and elements may have used any of our builds. Put on one zero, their energies agreed within 0.13 meV per atom in nine of ten, but about one magnetic run in fifty ended in another state."}, "notes": ["The moments are spins alone, and a site's is that within a sphere whose radius is about 0.4 of its atom's shortest bond.", "r²SCAN puts the magnetic metals Cr, Fe and Co too low in energy beside many of their compounds, so one that has been made can seem unstable, most of all where that element is among its competing phases."], "caution": "Some of these results are doubtful; see the notes after them.", "values": {"magnetic_order": "antiferromagnetic", "kind_of_order_is_decided_in_this_method": true, "net_moment_μB_per_formula_unit": 0.0, "site_moments_μB": {"Mn": [1.47, -1.47]}, "list_of_orders": [{"order": "the ground state's order (spins opposed in none of the Mn–Mn pairs at 3.12 Å, all at 4.33 Å, half at 4.36 Å and all at 4.68 Å)", "energy_meV_per_magnetic_atom": -19.6}, {"order": "spins opposed in none of the Mn–Mn pairs at 3.12 Å, all at 4.33 Å, half at 4.36 Å and none at 4.68 Å", "energy_meV_per_magnetic_atom": -9.0}, {"order": "parallel spins", "energy_meV_per_magnetic_atom": 0}, {"order": "spins opposed in half of the Mn–Mn pairs at 4.33 Å and all at 4.36 Å (1.6 μB on only half of the Mn)", "energy_meV_per_magnetic_atom": 70}, {"order": "spins opposed in all of the Mn–Mn pairs at 3.12 Å, all at 4.33 Å, none at 4.36 Å and all at 4.68 Å", "energy_meV_per_magnetic_atom": 147}]}, "structure": {"cell": {"a": 4.373, "b": 7.481, "c": 6.381}, "sites": [["Cr", "2a", 0, 0, 0], ["Mn", "4k", 0.25, 0.25, 0.6753], ["Si", "4g", 0, 0.3338, 0], ["Si", "8l", 0.25, 0.0843, 0.3346]], "relaxed_in": "r²SCAN", "starting_structure": "a calculated one from the Alexandria database"}, "ground_state": {"method": "r²SCAN", "program": "dft", "energy_above_hull_meV_per_atom": 82}, "notes_on_the_results": {"notes": ["By their coarse meshes of k-points, the list's energies can be several meV off.", "Spins are parallel out to 3.13 Å, and opposed in all of the Mn–Mn pairs at 4.33 Å and in half at 4.37 Å.", "This is the lowest state found from 18 collinear starts. The list's distances and energies, per Mn, are from rougher runs with fewer k-points, on the structure relaxed from parallel spins. With the two compared states relaxed and with the full k-points, this state lies 21 meV per Mn below parallel spins. The list leaves out further states, from +93 up.", "Calculated moments can open a gap as narrow as this crystal's in one that is really a metal, as r²SCAN's do in TaSe₂, though a real gap may also be wider."]}}